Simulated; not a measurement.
{"formula": "Sr2Rh4ZnSb3", "space_group": "P-4m2", "property": "Mössbauer parameters", "of": {"nucleus": "121Sb"}, "method": {"name": "r²SCAN", "program": "dft", "known_error": "In our tests its isomer shifts missed 16 measured ones by 0.5 mm/s on average, and its quadrupole couplings missed 83 measured ones of various elements, three of them Sb's, by 10% in the median."}, "notes": ["The parameters are for atoms at rest. Velocities are for the γ ray of 37.13 keV. The coupling is eQVzz, for the ground level's tabulated quadrupole moment Q of −543 mb (Stone, IAEA, INDC(NDS)-0833, 2021). A site's number counts its element's sites in the structure's order.", "The isomer shift is against InSb, from the density at the nucleus by a straight line that is fitted to the measured shifts of 16 sites. In our tests that line put InSb itself at +0.47 mm/s, and not at zero. How well it ranks similar crystals hasn't been tested.", "Spin–orbit coupling is left out, which can move the gradients at and beside Sb. In our tests it moved some heavy elements' by next to nothing, and Bi's in Bi₂Se₃ by over half."], "structure": {"cell": {"a": 4.446, "c": 10.702}, "sites": [["Sr", "2g", 0, 0.5, 0.2559], ["Rh", "1a", 0, 0, 0], ["Rh", "1b", 0.5, 0.5, 0], ["Rh", "2g", 0, 0.5, 0.6237], ["Zn", "1c", 0.5, 0.5, 0.5], ["Sb", "1d", 0, 0, 0.5], ["Sb", "2g", 0, 0.5, 0.8663]], "relaxed_in": "r²SCAN", "starting_structure": "a calculated one from the Alexandria database"}, "values": {"sites": {"Sb1": {"isomer_shift_mm_per_s": 1.87, "quadrupole_coupling_mm_per_s": 4.05, "Vzz_1e21_V_per_m2": -9.25, "asymmetry": 0, "Vzz_axis": "along c"}, "Sb2": {"isomer_shift_mm_per_s": 1.82, "quadrupole_coupling_mm_per_s": 2.75, "Vzz_1e21_V_per_m2": -6.28, "asymmetry": 0.44, "Vzz_axis": "along c (towards a neighbouring Rh)"}}, "mean_isomer_shift_mm_per_s": 1.84}, "ground_state": {"method": "r²SCAN", "program": "dft", "energy_above_hull_meV_per_atom": 2, "magnetic_order": "none"}, "notes_on_the_results": {"notes": ["By Löwdin's projections, Sb1's valence shell holds 1.48 s and 3.58 p electrons, of which the p orbital along the axis of Vzz holds 1.21 electrons, and the two across it 1.18 each on average; Sb2's valence shell holds 1.46 s and 3.40 p electrons, of which the p orbital along the axis of Vzz holds 1.14 electrons, and the two across it 1.13 each on average. These counts move charge from anions to cations, so they compare only between sites with like neighbours, and to about 0.03 electron. In our tests an imbalance of under 0.2 electron followed the gradient poorly. In a few test crystals an s electron was worth about −19 mm/s of shift, and a p electron +1."]}, "run_times": {"this_property": ["r²SCAN single point with electric field gradients (10 atoms, 1,960 k-points): 36 s on 16 vCPUs (AMD EPYC).", "r²SCAN single point with electric field gradients (10 atoms, 864 k-points): 67 s on 4 vCPUs (AMD EPYC).", "r²SCAN single point (10 atoms, 432 k-points): 45 s on 4 vCPUs (AMD EPYC).", "Together these used 17 vCPU-minutes."]}}